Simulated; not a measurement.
{"formula": "Cu2InGaO4", "space_group": "P-3m1", "property": "point defect", "of": {"defect": "Ga vacancy"}, "method": {"name": "HSE06 supercell at one k-point, with the atoms held where r²SCAN left them after a search in PBEsol, and corrected for its size", "program": "VASP 6.6.1, with our DFT code for the band gap and the permittivities, and pydefect 0.10.1 for the correction"}, "notes": ["Charges from +1 to −3 were calculated, in a supercell of 96 atoms whose images lie 10.9 Å apart. There, at one mean-value k-point, away from Γ, VASP relaxed 20 defect structures with PBEsol, and then, with r²SCAN, the best at each charge that the defect held. A relaxation stops, often at its first step in the second functional, once it is predicted to gain under 4 meV more in the first or 8 meV in the second, and that gain is counted. One that runs out of steps may have up to 50 meV left. The size correction (after Kumagai and Oba) uses a static permittivity of 6.7 to 11.0 by axis.", "At a charge of −1 or above, the vacancy's holes can bond the anions around it in many ways. So further starting structures brought those anions together, or moved one towards the empty site. The most promising new structures, if any, were also relaxed in r²SCAN, and count where it finds them clearly lower. A still lower one isn't ruled out.", "Each charge's spin was chosen at a k-point that splits degenerate levels, and in PBEsol unless another came close there, so a higher one may be the true one.", "The remaining notes are on the crystal's structure and ground state.", "r²SCAN binds monovalent Cu in oxides too weakly against divalent Cu and the metal, by about 0.1 eV for each Cu atom in our test against measurement. So it makes Cu₂O unstable against CuO and Cu, though the real one is stable.", "r²SCAN puts Cu's and Ag's filled d levels too high, so such a compound's gap is typically 0.8 to 1.5 eV too narrow, and can close."], "caution": "Some of these results are doubtful; see the notes after them.", "values": {"host_band_gap_eV": 1.86, "stable_charges": null, "transition_levels": [{"charges": "0/-1", "above_valence_band_eV": null, "below_conduction_band_eV": null}, {"charges": "-1/-3", "above_valence_band_eV": null, "below_conduction_band_eV": null}]}, "structure": {"cell": {"a": 3.132, "c": 11.548}, "sites": [["Cu", "2d", "1/3", "2/3", 0.2584], ["In", "1a", 0, 0, 0], ["Ga", "1b", 0, 0, 0.5], ["O", "2d", "1/3", "2/3", 0.0992], ["O", "2d", "1/3", "2/3", 0.4177]], "relaxed_in": "r²SCAN", "starting_structure": "a calculated one from the Open Quantum Materials Database"}, "ground_state": {"method": "r²SCAN", "program": "our DFT code", "energy_above_hull_meV_per_atom": 66, "magnetic_order": "none"}, "notes_on_the_results": {"notes": ["VASP then ran HSE06 on two of the defect's structures and on the perfect cell, with the atoms held. Those are the states that were stable in r²SCAN or might become so, and the hybrid hasn't tested any other charge. The valence-band top is the perfect cell's highest level, moved by r²SCAN's step from its k-point to the true top, and the gap of 1.9 eV is HSE06's by our DFT code.", "As the Fermi level rises through the gap, the defect's charge seems to go from 0 to −1, then −3. (0/−1) isn't settled: at a charge of 0, a further hole may well be held like the one before it, but this method can't show by how much. (−1/−3) isn't settled: at a charge of −2, the search for a trapped hole found only one that has at most a quarter of its orbital on any one atom, and whose depth this method can't give. Such a carrier can still be a small polaron that one atom shares with its neighbours. By r²SCAN or r²SCAN+rVV10, with the self-interaction taken out, most that we examined had over two thirds of their orbital on seven atoms. Whatever that state's energy, the charges −1 and −3 cross 1.02 eV above the valence-band top and 0.85 eV below the conduction-band bottom. The charge of −1 may not be stable at all, since the state at a charge of −2 may lie lower. It isn't known whether the defect can turn positive.", "Counting from the valence-band top, the study from r²SCAN's energies, in the same gap, has (0/−1) not settled; (−1/−3) unsettled at 0.72 eV. Not all of that study's levels are settled.", "At a charge of −3, its 6 nearest O (at first 2.04 Å away) move about 0.3 Å outwards. At a charge of −1, with two unpaired electrons and 50% of the atoms' spin on five Cu, its 6 nearest O (at first 2.04 Å away) move about 0.3 Å outwards.", "At a charge of −1 a carrier has a wide orbital, which in so small a cell gains up to 0.11 eV too much by exchange with itself, so it may be bound that much less.", "The study in r²SCAN has these doubts, which the hybrid hasn't tested. With the Fermi level at the conduction-band bottom, In on Ga's site and a distant vacancy of In together cost 0.6 eV less, so there this vacancy may turn into such a pair."], "on_the_method": {"known_error": "This sort of defect wasn't checked systematically, but donors' levels deeper than 0.1 eV were 0.3 eV from measured ones on average, and anion vacancies' 0.5 eV."}}, "run_times": {"this_property": ["Our DFT code, r²SCAN single point (8 atoms, 144 k-points): 7 s on 4 vCPUs (Intel Xeon Platinum 8488C).", "Our DFT code, HSE06 single point with band energies (8 atoms, 225 k-points, bands at 3 k-points): 48 s on 16 vCPUs (AMD EPYC).", "Our DFT code, r²SCAN single point with band energies (8 atoms, 225 k-points, bands at 4 k-points): 7 s on 4 vCPUs (AMD EPYC).", "Our DFT code, r²SCAN DFPT Γ-point phonons, permittivity and Born charges with their ground state (8 atoms, 225 k-points, further k-points of its own for the field's response): 33 s on 16 vCPUs (AMD EPYC).", "pydefect, finite-size charge corrections, 31 runs: 2 to 6 s each on 4 vCPUs, summing to 88 s.", "Its runs, timed or not, include those on the perfect crystal, and the semilocal search for the defect's structures."]}}